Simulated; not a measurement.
{"formula": "NbCr4Al", "space_group": "F-43m", "property": "magnetic ground state among collinear orders", "method": {"name": "r²SCAN", "program": "dft", "known_error": "On metals of V to Ni other than oxides and halides in our tests, it told rightly whether a magnet has a net moment or is an antiferromagnet in 82 of 96, made strong magnets' net moments 14% too large on average, and gave moments to 13 of 22 that have no magnetic order. Its competing phases and elements may have used any of our builds. Put on one zero, their energies agreed within 0.13 meV per atom in nine of ten, but about one magnetic run in fifty ended in another state."}, "notes": ["r²SCAN puts the magnetic metals Cr, Fe and Co too low in energy beside many of their compounds, so one that has been made can seem unstable, most of all where that element is among its competing phases."], "structure": {"cell": {"a": 6.805}, "sites": [["Nb", "4a", 0, 0, 0], ["Cr", "16e", 0.624, 0.624, 0.624], ["Al", "4c", 0.25, 0.25, 0.25]], "relaxed_in": "r²SCAN", "starting_structure": "a calculated one from the Alexandria database"}, "values": {"magnetic_order": "none", "kind_of_order_is_decided_in_this_method": true, "net_moment_μB_per_formula_unit": 0.0}, "ground_state": {"method": "r²SCAN", "program": "dft", "energy_above_hull_meV_per_atom": 220}, "notes_on_the_results": {"notes": ["No lower state came from starting with parallel or opposed spins."]}}